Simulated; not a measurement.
{"molecule": "HfF(NH2)", "what": "The cross section and rate for the ionisation of amidofluorohafnium by electrons, with its polarisability, in the gas", "formula": "H2FHfN", "ligands": {"NH2": "amido"}, "about": "Each species is calculated as one molecule in vacuum, in its lowest form found. Molecules are chosen to fill series, and some have never been made.", "series": ["The ions of MF(NH2), in the gas", "The ions of Hf(NH2)X, in the gas", "The ions of HfFX, in the gas", "The ions of HfFₙ(NH2), in the gas", "The ions of HfF₂₋ₙ(NH2)ₙ, in the gas"], "method": {"structure": "The lowest form found of the neutral, a singlet, from starts that the learned potential OrbMol-v2 proposed. It was relaxed in ωB97X-D3(BJ), in PySCF.", "cross_section": "The binary-encounter-Bethe (BEB) model of Kim and Rudd (Phys. Rev. A 50, 3954), a formula with no fitted constant, on the binding and kinetic energies of Hartree–Fock orbitals from PySCF 2.15.1. Those are in def2-TZVP. The level with the largest share (100%) of the orbital that ωB97X-D3(BJ)'s ion lacks is moved to ωB97M-V's vertical ionisation energy, as is any that lies above that, and the others keep Hartree–Fock's energies, which are often too deep. The rates depend strongly on those levels, so they're rougher than the peak. It's the total over all the ions that a collision gives, but leaves out excitation followed by autoionisation. Orbitals of like energies are listed together. Atoms beyond Ne have that basis uncontracted, and SBKJC core potentials, after Huo and Kim (Chem. Phys. Lett. 319, 576). Ionisation from those cores is left out.", "on_G₀W₀'s_levels": "The same sum, on ωB97X-D3(BJ)'s orbitals in that basis, with their binding energies from PySCF's G₀W₀ (density-fitted, by analytic continuation), and with no level moved. Each estimates a band of the photoelectron spectrum, without spin–orbit coupling, though beyond about 20 eV a real band often breaks up into satellites. Levels that DFT puts deeper than 40 eV only keep DFT's energies, and are marked so. A level's make-up is Löwdin's, in the free atoms' orbitals.", "dipole_and_polarisability": "ωB97M-V without its VV10 term, in PySCF, with all electrons in x2c-TZVPPall and diffuse functions. The polarisability is the electronic part alone, from the dipole in small static fields."}, "checks_against_measurements": ["On 1 measured peak cross section of a transition metal's compound, BEB on Hartree–Fock's levels is off by 0.30 Å² (2.0%), but that is too few to judge. BEB on G₀W₀'s levels is off by 9.7%.", "The rates, and the cross sections away from the peak, aren't checked.", "On 23 measured first photoelectron bands of transition metals' compounds (mostly closed shells), G₀W₀ is off by a mean of 0.25 eV (2.6%) and at most 0.7 eV, which passes the limit of 5% that was set beforehand. Their deeper levels aren't checked.", "On 16 measured polarisabilities (of hydrides, halides, three metallocenes and OsO4), ωB97M-V is off by a mean of 0.31 Å³ (3.6%), which passes the limit of 6% that was set beforehand, as do its trends. It had no case like this one, so this counts as unchecked."], "vertical_ionisation_energy_eV": {"ωB97M-V": 7.28, "PBE0-D3(BJ)": 7.06, "r²SCAN-D4": 7.06, "B2GP-PLYP-D3(BJ)": 7.15, "CCSD(T)": 7.34}, "Hartree–Fock_orbitals_[binding_eV,kinetic_eV,electrons]": [[6.8, 15.8, 2, "moved to the ionisation energy"], [11.5, 37.4, 2], [15.1, 47.4, 2], [17.0, 78.3, 4], [17.4, 67.2, 2], [18.1, 48.8, 2], [30.4, 50.7, 2], [40.7, 100.5, 2], [45.7, 43.8, 4], [46.9, 49.5, 2], [82.7, 33.3, 2], [423.1, 601.9, 2], [714.5, 1013.4, 2]], "BEB_cross_section_Å²": {"8 eV": 0.306, "10 eV": 1.15, "12 eV": 1.89, "15 eV": 2.92, "20 eV": 4.45, "30 eV": 6.5, "50 eV": 7.96, "70 eV": 8.25, "100 eV": 8.0, "200 eV": 6.45, "500 eV": 3.88, "1000 eV": 2.38}, "its_peak": {"eV": 70, "Å²": 8.26}, "BEB_rate_coefficient_for_Maxwellian_electrons_m³_per_s": {"kT = 2 eV": {"value": 1.1e-15, "with_the_methods'_highest_and_lowest_ionisation_energies": [1.1e-15, 1.3e-15]}, "kT = 3 eV": {"value": 5.2e-15, "with_the_methods'_highest_and_lowest_ionisation_energies": [5.1e-15, 5.9e-15]}, "kT = 5 eV": {"value": 2.1e-14, "with_the_methods'_highest_and_lowest_ionisation_energies": [2.1e-14, 2.3e-14]}, "kT = 10 eV": {"value": 7.6e-14, "with_the_methods'_highest_and_lowest_ionisation_energies": [7.5e-14, 8e-14]}}, "on_G₀W₀'s_levels": {"G₀W₀_levels_[binding_eV,kinetic_eV,electrons,make-up]": [[7.0, 17.4, 2, "67% Hf 6s, 26% Hf 5d"], [10.6, 38.6, 2, "85% N 2p"], [13.6, 55.3, 2, "56% N 2p, 24% F 2p"], [14.8, 77.4, 4, "86% F 2p"], [15.3, 75.9, 2, "75% F 2p"], [16.9, 37.1, 2, "62% N 2p, 29% H 1s"], [26.4, 51.4, 2, "61% N 2s, 29% H 1s"], [35.0, 106.5, 2, "86% F 2s"], [41.9, 44.1, 6, "96% Hf 5p", "DFT's"], [74.1, 33.7, 2, "99% Hf 5s", "DFT's"], [391.9, 601.4, 2, "100% N 1s", "DFT's"], [673.1, 1012.9, 2, "100% F 1s", "DFT's"]], "BEB_cross_section_Å²": {"8 eV": 0.47, "10 eV": 1.35, "12 eV": 2.2, "15 eV": 3.35, "20 eV": 5.24, "30 eV": 7.51, "50 eV": 9.13, "70 eV": 9.43, "100 eV": 9.11, "200 eV": 7.28, "500 eV": 4.36, "1000 eV": 2.67}, "its_peak": {"eV": 69, "Å²": 9.43}, "BEB_rate_coefficient_for_Maxwellian_electrons_m³_per_s": {"kT = 2 eV": 1.4e-15, "kT = 3 eV": 6.2e-15, "kT = 5 eV": 2.5e-14, "kT = 10 eV": 8.8e-14}, "agreement": "Its first level, at 6.97 eV, is 4% below ωB97M-V's vertical ionisation energy without its spin–orbit shift. Its peak is 14% above that on Hartree–Fock's levels, and its rate at kT = 3 eV is 19% above theirs."}, "in_ωB97M-V": {"dipole_moment_D": 2.4, "mean_polarisability_Å³": 12.3}, "atoms_in_ωB97X-D3(BJ)_Å": "Hf 0.000 0.000 0.000; F -1.234 0.960 -1.080; N 0.199 0.038 1.984; H -0.289 0.539 2.713; H 0.918 -0.543 2.411", "run_times": ["ωB97X-D3(BJ) relaxations of a neutral species, with its vibrations, and its single points in four functionals and with spin–orbit coupling, and its ions at that structure, its Hartree–Fock orbitals and its dipole in small fields, in PySCF (5 atoms): 621 s on 4 vCPUs (AMD EPYC).", "a repeat of a neutral's Hartree–Fock orbitals, in PySCF (5 atoms): 7 s on 16 vCPUs (AMD EPYC).", "ωB97X-D3(BJ) single points of a neutral and its cation, with the neutral's Hartree–Fock orbitals and G0W0 levels, in PySCF (5 atoms): 19 s on 4 vCPUs (Intel Xeon)."]}